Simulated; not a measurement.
{"formula": "CuInVO5", "space_group": "P2_1/c", "property": "relaxed structure and formation energy", "method": {"name": "r²SCAN", "program": "dft", "known_error": "On oxides and halides in our tests, it missed measured formation enthalpies by 0.07 eV per atom and volumes by 1% on average. Its competing phases and elements may have used any of our builds. Put on one zero, their energies agreed within 0.13 meV per atom in nine of ten, but about one magnetic run in fifty ended in another state."}, "notes": ["A learned potential took the relaxation's first steps, and DFT finished it. No distortion of lower symmetry was looked for, except any that an order of spins or orbitals brings, so the crystal may be unstable against one.", "The hull is built from a list of measured and predicted phases of these elements, in the same method. Most of those were relaxed by a learned potential and then loosely by DFT, which in a few left the potential's cell as it was.", "In our tests the cohesive energies of 22 transition metals missed by 0.4 eV per atom on average, and a compound carries its elements' errors in proportion.", "A label such as Cu1 counts that element's sites, in the structure's order.", "The formation energy is relative to fcc Cu, tetragonal In, bcc V and O₂ molecules.", "Our list of phases has no other structure of this formula, so none was compared.", "r²SCAN can choose the wrong magnetic order, or give one to a crystal that really has none."], "caution": "Some of these results are doubtful; see the notes after them.", "structure": {"cell": {"a": 8.783, "b": 6.163, "c": 15.288, "beta": 106.54}, "sites": [["Cu", "4e", 0.0669, 0.1461, 0.4333], ["Cu", "4e", 0.2859, 0.1121, 0.8363], ["In", "4e", 0.2971, 0.6111, 0.8483], ["In", "4e", 0.3755, 0.1202, 0.0455], ["V", "4e", 0.0695, 0.152, 0.1474], ["V", "4e", 0.323, 0.6259, 0.1464], ["O", "4e", 0.0285, 0.0754, 0.8509], ["O", "4e", 0.056, 0.6277, 0.8571], ["O", "4e", 0.1381, 0.1557, 0.0518], ["O", "4e", 0.1492, 0.6165, 0.0634], ["O", "4e", 0.231, 0.1522, 0.2472], ["O", "4e", 0.2803, 0.6241, 0.2511], ["O", "4e", 0.2857, 0.1695, 0.4295], ["O", "4e", 0.3712, 0.6054, 0.4334], ["O", "4e", 0.4177, 0.6396, 0.6415], ["O", "4e", 0.4467, 0.0893, 0.6335]], "relaxed_in": "r²SCAN", "before_relaxation": {"source": "a calculated one from the Materials Project", "space_group": "P2_1/c", "cell": {"a": 8.923, "b": 6.245, "c": 15.489, "beta": 106.69}, "sites": [["Cu", "4e", 0.0687, 0.1429, 0.4357], ["Cu", "4e", 0.2889, 0.1113, 0.836], ["In", "4e", 0.2971, 0.6105, 0.8482], ["In", "4e", 0.3759, 0.1218, 0.0455], ["V", "4e", 0.07, 0.153, 0.1476], ["V", "4e", 0.3229, 0.6277, 0.1458], ["O", "4e", 0.028, 0.0751, 0.8492], ["O", "4e", 0.0558, 0.623, 0.8568], ["O", "4e", 0.1384, 0.1559, 0.0501], ["O", "4e", 0.1487, 0.6172, 0.0614], ["O", "4e", 0.2359, 0.1532, 0.2476], ["O", "4e", 0.2796, 0.6278, 0.2515], ["O", "4e", 0.2881, 0.1697, 0.4294], ["O", "4e", 0.371, 0.606, 0.4336], ["O", "4e", 0.4197, 0.6363, 0.6411], ["O", "4e", 0.4476, 0.0908, 0.634]]}}, "values": {"formation_energy_eV_per_atom": -1.895, "energy_above_hull_meV_per_atom": 9, "cohesive_energy_eV_per_atom": 5.04, "band_gap_eV": 1.22, "gap_is_direct": true, "least_direct_gap_eV": 1.22, "density_g_per_cm3": 5.18, "volume_Å3_per_atom": 12.4, "magnetic_order": "antiferromagnetic", "kind_of_order_is_decided_in_this_method": true, "net_moment_μB_per_formula_unit": 0.0, "dimensions_of_bonding": 3, "is_polar": false, "nearest_neighbours_Å": {"V–O": 1.65, "Cu–O": 1.92, "In–O": 2.13}, "neighbours": {"Cu1": "6 O (5 at 1.92 to 2.13 and 1 at 2.50 Å) [CuO₆ octahedron, uneven bonds, angles 75 to 111°]", "Cu2": "6 O (4 at 1.94 to 1.98 and 2 at 2.35 to 2.53 Å) [CuO₆ octahedron, uneven bonds, angles 78 to 99°]", "In1 and In2": "6 O at 2.13 to 2.22 Å [InO₆ octahedron, angles 76 to 111°]", "V1 and V2": "4 O at 1.65 to 1.76 Å [VO₄ tetrahedron, angles 106 to 114°]", "O1": "1 V at 1.65 Å and 2 Cu at 2.10 and 2.35 Å", "O2, O3, O5 and O6": "1 V at 1.73 to 1.76 Å, 1 Cu at 1.94 to 2.13 Å and 1 In at 2.13 to 2.20 Å", "O4": "1 V at 1.69 Å and 2 Cu at 1.92 and 2.50 Å", "O7": "2 Cu at 1.94 and 1.96 Å and 2 In at 2.15 and 2.16 Å", "O8": "1 Cu at 1.98 Å and 3 In (1 at 2.16, 1 at 2.17 and 1 at 2.20 Å)", "O9": "1 V at 1.68 Å, 1 In at 2.13 Å (V–O–In 133°) and 1 Cu at 2.53 Å", "O10": "1 V at 1.76 Å and 2 In at 2.19 and 2.22 Å"}, "shortest_distances_of_other_pairs_Å": {"Cu–In": 3.07, "Cu–Cu": 3.12, "In–In": 3.26, "Cu–V": 3.29, "In–V": 3.47, "V–V": 3.68}, "lowest_mixture_of_other_formulas": [{"formula": "InVO4", "space_group": "Cmcm", "share_of_atoms": 0.75, "formation_energy_eV_per_atom": -2.281, "structure_is_from": "the Materials Project"}, {"formula": "CuO", "space_group": "C2/c", "share_of_atoms": 0.25, "formation_energy_eV_per_atom": -0.771, "structure_is_from": "the Materials Project"}], "energy_above_that_mixture_meV_per_atom": 9}, "notes_on_the_results": {"notes": ["Through its 6 O, Cu1 shares edges with 2 Cu and 2 In, and corners with 5 V. Through its 6 O, Cu2 shares edges with 1 Cu and 4 In, and corners with 4 V. Through its 6 O, In1 shares edges with 3 Cu and 1 In, and corners with 2 In (In–O–In 153 to 156°) and 4 V. Through its 6 O, In2 shares edges with 3 Cu and 2 In, and corners with 2 In (In–O–In 153 to 156°) and 3 V. Through its 4 O, V1 shares corners with 5 Cu and 3 In. Through its 4 O, V2 shares corners with 4 Cu and 4 In.", "The relaxed crystal is itself among the listed phases, one from the Materials Project, and the Materials Project or the COD lists a sample in its space group.", "The band gap is direct, at Γ. The valence bands are as high at the zone-boundary point k = (0.5, 0, 0), to within 0.01 eV. Here k is in the reciprocal axes of the conventional cell.", "Without a U, the gap in r²SCAN of a compound with moments on an open d shell can be several times too narrow."]}, "run_times": {"relaxation_and_ground_state": ["The learned potential PET-OMat, first guess at the structure, which DFT may not use (64 atoms): 11 s on 4 vCPUs (AMD EPYC).", "r²SCAN single point, 61 runs: from 15 s (64 atoms, 12 k-points, light settings) to 2.3 min (64 atoms, 48 k-points, spin-polarised) on 16 vCPUs, summing to 38 min.", "r²SCAN relaxation (64 atoms, 12 k-points, spin-polarised, 7 steps): 49 s on 16 vCPUs (AMD EPYC).", "r²SCAN single point with band energies, 2 runs (64 atoms, 48 k-points, spin-polarised): 2.8 min (bands at 29 k-points) and 2.9 min (bands at 43 k-points) on 16 vCPUs (AMD EPYC).", "Together these used 12 vCPU-hours."]}}